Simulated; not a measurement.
{"formula": "ZrS3", "space_group": "Cmcm", "property": "phonon spectrum", "method": {"name": "harmonic phonons by finite displacements in r²SCAN+rVV10", "program": "Our DFT code for the forces and phonopy 4.13 for the interpolation, with our own scripts for the force constants and sums", "known_error": "In our tests of r²SCAN, 11 of 136 crystals with a measured structure had an imaginary mode, and in 7 crystals whose lowest mode was at 20i to 73i cm⁻¹, VASP's lay within 9 cm⁻¹ of it."}, "notes": ["The force constants are from frozen waves at 8 distinct wavevectors, on a superlattice that is at least 10 Å across.", "The LO–TO splitting is from Born charges and ε∞ found by perturbation theory in our DFT code with r²SCAN.", "The zone's boundary is listed only where a wave doubles the cell.", "The dispersion's lines are in the reciprocal axes of the conventional cell, and run from Γ up to the wave that doubles the primitive cell. A point with * is interpolated, which is least sure for the lowest branches, and can make a real mode imaginary. At ζ = 0 the longitudinal modes have their shift for that direction.", "A negative frequency is an imaginary one.", "Wavevectors q are in the reciprocal axes of the conventional cell. After ≡ comes the shortest equivalent one.", "The remaining notes are on the crystal's structure and ground state.", "The gap in r²SCAN+rVV10 is typically 20 to 30% too narrow, by our tests."], "caution": "Some of these results are doubtful; see the notes after them.", "structure": {"cell": {"a": 5.144, "b": 18.237, "c": 3.637}, "sites": [["Zr", "4c", 0, 0.1742, 0.25], ["S", "4c", 0, 0.7233, 0.25], ["S", "8g", 0.2015, 0.9118, 0.25]], "relaxed_in": "r²SCAN+rVV10", "starting_structure": "a calculated one from the Alexandria database"}, "values": {"has_imaginary_modes": true, "most_imaginary_frequency_cm-1": -20, "most_imaginary_at": "q = (1, 0, 0) ≡ (0, 1, 0)", "highest_frequency_cm-1": 543, "optical_frequencies_at_gamma_cm-1": [62, 96, 107, 111, 135, 141, 148, 218, 233, 238, 240, 242, 268, 276, 283, 301, 318, 324, 350, 530, 536], "frequencies_at_zone_boundary_cm-1": {"q = (1, 0, 0) ≡ (0, 1, 0)": [-20, 27, 45, 78, 80, 92, 126, 131, 138, 145, 220, 233, 233, 235, 244, 277, 279, 284, 296, 317, 324, 361, 532, 536], "q = (1/2, 1/2, 0)": [70, 77, 78, 88, 137, 138, 141, 155, 158, 164, 222, 223, 236, 238, 265, 265, 277, 278, 312, 315, 335, 338, 536, 543], "q = (0, 0, 1/2)": [76, 76, 112, 112, 122, 122, 182, 182, 231, 231, 240, 240, 255, 255, 269, 269, 290, 290, 302, 302, 321, 321, 524, 524], "q = (1, 0, 1/2) ≡ (0, 1, 1/2)": [77, 77, 113, 113, 122, 122, 181, 181, 224, 224, 246, 246, 255, 255, 270, 270, 290, 290, 301, 301, 321, 321, 524, 524], "q = (1/2, 1/2, 1/2)": [116, 116, 143, 143, 151, 151, 182, 182, 232, 232, 247, 247, 262, 262, 266, 266, 273, 273, 312, 312, 325, 325, 531, 531]}, "dispersion_cm-1": {"(ζ, 0, 0)": {"ζ = 0": [0, 0, 0, 62, 96, 107, 111, 135, 141, 148, 218, 233, 238, 242, 248, 268, 276, 283, 318, 324, 326, 350, 530, 536], "ζ = 1/4*": [36, 42, 80, 91, 104, 125, 132, 145, 146, 153, 219, 230, 238, 240, 253, 269, 281, 284, 307, 321, 327, 348, 533, 539], "ζ = 1/2*": [71, 77, 77, 89, 137, 138, 141, 155, 158, 164, 223, 223, 236, 238, 263, 268, 273, 280, 311, 315, 336, 337, 536, 543], "ζ = 3/4*": [50, 57, 75, 85, 108, 113, 135, 144, 144, 155, 220, 230, 235, 242, 245, 275, 276, 292, 308, 314, 322, 352, 534, 539], "ζ = 1": [-20, 27, 45, 78, 80, 92, 126, 131, 138, 145, 220, 233, 233, 235, 244, 277, 279, 284, 296, 317, 324, 361, 532, 536]}, "(0, ζ, 0)": {"ζ = 0": [0, 0, 0, 62, 96, 107, 111, 135, 141, 148, 218, 233, 238, 240, 242, 268, 279, 283, 301, 318, 324, 361, 533, 536], "ζ = 1/4*": [-8, 10, 16, 63, 96, 101, 116, 134, 142, 147, 218, 233, 238, 239, 242, 269, 279, 283, 301, 318, 324, 361, 533, 536], "ζ = 1/2*": [-15, 18, 31, 67, 94, 94, 121, 133, 143, 143, 219, 233, 236, 237, 243, 272, 279, 283, 299, 317, 324, 361, 532, 536], "ζ = 3/4*": [-19, 24, 41, 73, 86, 93, 125, 131, 140, 145, 220, 233, 234, 236, 244, 276, 279, 284, 297, 317, 324, 361, 532, 536], "ζ = 1": [-20, 27, 45, 78, 80, 92, 126, 131, 138, 145, 220, 233, 233, 235, 244, 277, 279, 284, 296, 317, 324, 361, 532, 536]}, "(0, 0, ζ)": {"ζ = 0": [0, 0, 0, 62, 96, 107, 111, 135, 141, 148, 218, 233, 238, 240, 268, 276, 283, 301, 318, 324, 329, 350, 530, 536], "ζ = 1/8*": [29, 32, 62, 74, 103, 104, 119, 142, 156, 167, 228, 240, 245, 253, 263, 274, 279, 297, 309, 322, 332, 342, 528, 534], "ζ = 1/4*": [64, 65, 66, 96, 111, 120, 144, 156, 190, 205, 246, 246, 252, 253, 264, 266, 285, 290, 298, 318, 327, 332, 526, 530], "ζ = 3/8*": [68, 84, 96, 102, 117, 123, 177, 177, 218, 226, 244, 246, 248, 251, 266, 269, 292, 293, 293, 310, 320, 327, 524, 527], "ζ = 1/2": [76, 76, 112, 112, 122, 122, 182, 182, 231, 231, 240, 240, 255, 255, 269, 269, 290, 290, 302, 302, 321, 321, 524, 524]}}, "density_of_states": {"bin_width_cm-1": 40, "percent_of_modes": [1, 4, 13, 13, 6, 10, 25, 12, 8, 0, 0, 0, 0, 8], "percent_imaginary": "<0.1"}, "mean_frequency_cm-1": null, "zero_point_energy_meV_per_atom": null, "vibrational_entropy_J_per_K_mol_atoms": null, "isochoric_heat_capacity_J_per_K_mol_atoms": null}, "measured": ["Measured on ZrS3 (P21/m): highest zone-centre phonon 529 cm⁻¹ (298 K, Ag mode, Raman).", "Measured on ZrS3 (P21/m): highest zone-centre phonon 530 cm⁻¹ (Raman)."], "ground_state": {"method": "r²SCAN+rVV10", "program": "our DFT code", "energy_above_hull_meV_per_atom": 7, "magnetic_order": "none"}, "notes_on_the_results": {"notes": ["There are imaginary modes at 1 of the 8 wavevectors that were calculated. The lowest calculated mode is 20i cm⁻¹ at the zone-boundary point q = (1, 0, 0) ≡ (0, 1, 0). It has 54% of its kinetic energy on S and 46% on Zr, and moves the atoms mostly along a. S moves furthest. So the crystal would probably distort at 0 K, unless zero-point motion prevents it. Heat can make such a structure stable, which harmonic phonons can't show.", "The optical frequencies at Γ are without the shift of the longitudinal modes, which takes none above the highest.", "The sums over the modes don't count as values, since they need every mode to be real. With every imaginary mode taken as a real one of the same size, the sums over the zone give a mean frequency of 239 cm⁻¹, a zero-point energy of 44.5 meV per atom, and at 298 K an entropy of 26.4 and a heat capacity of 22.0 J/(K·mol of atoms). The lowest gap in the spectrum runs from 361 to 524 cm⁻¹.", "The remaining notes are on the crystal's structure and ground state.", "The crystal lies 7 meV per atom above another structure of this formula, one from the Materials Project in space group P2_1/m."]}, "run_times": {"this_property": ["Our DFT code, r²SCAN+rVV10 single point, 9 runs (8 atoms, 144 k-points): 13 to 25 s each on 4 vCPUs (AMD EPYC), summing to 3.2 min.", "Our DFT code, r²SCAN+rVV10 single point, 39 runs: from 9 s (16 atoms, 72 k-points) to 26 s (32 atoms, 36 k-points) on 16 vCPUs (AMD EPYC), summing to 10 min.", "Our DFT code, r²SCAN DFPT permittivity and Born charges with their ground state (8 atoms, 120 k-points, further k-points of its own for the field's response): 16 s on 16 vCPUs (AMD EPYC).", "phonopy, phonon spectrum and thermal properties from given force constants (8 atoms): 2 s on 4 vCPUs (Intel Xeon).", "phonopy, phonon density of states from given force constants (8 atoms): 2 s on 4 vCPUs (Intel Xeon).", "phonopy, phonon dispersion from given force constants (8 atoms): 1 s on 4 vCPUs (Intel Xeon).", "Together these used 3.0 vCPU-hours."]}}